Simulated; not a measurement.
{"formula": "La2YCo9", "space_group": "R-3m", "property": "magnetic ground state among collinear orders", "method": {"name": "r²SCAN", "program": "dft", "known_error": "On metals of V to Ni other than oxides and halides in our tests, it told rightly whether a magnet has a net moment or is an antiferromagnet in 82 of 96, made strong magnets' net moments 14% too large on average, and gave moments to 13 of 22 that have no magnetic order. Its competing phases and elements may have used any of our builds. Put on one zero, their energies agreed within 0.13 meV per atom in nine of ten, but about one magnetic run in fifty ended in another state."}, "notes": ["The moments are spins alone, and a site's is that within a sphere whose radius is about 0.4 of its atom's shortest bond.", "A label such as Co1 counts that element's sites, in the structure's order.", "Moments that are too large can reverse the polarisation's sign, as they do in iron.", "r²SCAN puts the magnetic metals Cr, Fe and Co too low in energy beside many of their compounds, so one that has been made can seem unstable, most of all where that element is among its competing phases.", "In our tests r²SCAN made most magnetic metals' net moments too large, a few by over half. A weak moment can be several times too large, and even a large one may not be real."], "caution": "Some of these results are doubtful; see the notes after them.", "structure": {"cell": {"a": 5.101, "c": 24.658}, "sites": [["La", "6c", 0, 0, 0.1429], ["Y", "3a", 0, 0, 0], ["Co", "3b", 0, 0, 0.5], ["Co", "6c", 0, 0, 0.3261], ["Co", "18h", 0.1562, 0.8438, 0.41]], "relaxed_in": "r²SCAN", "starting_structure": "a calculated one from the Alexandria database"}, "values": {"magnetic_order": "ferromagnetic", "kind_of_order_is_decided_in_this_method": true, "net_moment_μB_per_formula_unit": 11.99, "magnetisation_T": 0.75, "site_moments_μB": {"La": -0.32, "Y": -0.28, "Co1": 1.39, "Co2": 1.89, "Co3": 1.68}, "spin_polarisation_at_fermi_level_percent": -51, "list_of_orders": [{"order": "parallel spins", "energy_meV_per_magnetic_atom": 0}, {"order": "spins opposed in none of the Co2–Co3 pairs at 2.32 Å, none at 2.49 Å and half of the Co1–Co3 pairs at 2.61 Å", "energy_meV_per_magnetic_atom": 22}, {"order": "spins opposed in none of the Co2–Co3 pairs at 2.32 Å, all at 2.49 Å and none of the Co1–Co3 pairs at 2.61 Å", "energy_meV_per_magnetic_atom": 85}, {"order": "spins opposed in all of the Co2–Co3 pairs at 2.32 Å, none at 2.49 Å and all of the Co1–Co3 pairs at 2.61 Å", "energy_meV_per_magnetic_atom": 191}]}, "ground_state": {"method": "r²SCAN", "program": "dft", "energy_above_hull_meV_per_atom": 86}, "notes_on_the_results": {"notes": ["By their coarse meshes of k-points, the list's energies can be several meV off.", "The polarisation is averaged over about 0.1 eV, and is negative since it favours the minority spin.", "In a separate calculation of its elastic constants at 0 K, a strain lowered the structure's energy, so it came out mechanically unstable. These values are for it undistorted.", "The opposed moments on La and Y are too small to count in the order's name, and over 0.5 μB they would make it ferrimagnetic.", "This is the lowest state found from 15 collinear starts. The list's distances and energies, per Co, are from rougher runs with fewer k-points, on the structure relaxed from parallel spins. With the two compared states relaxed and with the full k-points, the best other state lies 17.5 meV per Co higher. The list leaves out further states, from +91 up."]}}